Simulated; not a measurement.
{"formula": "Rb3YCl6", "space_group": "C2/c", "property": "effective masses", "method": {"name": "r²SCAN+rVV10 without spin–orbit coupling or phonons, as the bare bands' conductivity masses, averaged over each edge's carriers at 300 K", "program": "The DFT code and BoltzTraP2 26.3.1", "known_error": "We have no test on bands as narrow as its holes', whose masses depend strongly on the functional, and whose real carriers often hop as small polarons, while in our tests the electrons' masses of 12 semiconductors were 8% off HSE06's."}, "notes": ["A carrier's mass is the harmonic mean over directions.", "The distance to the next band is the least at one k-point, among the states within 0.1 eV of the edge.", "A density-of-states mass gives the effective density of states at 300 K, and can lie under the conductivity mass where a band isn't parabolic.", "Values are capped at 50 mₑ. A heavier mass is only rough, and the interpolation's noise can make it far too light.", "The remaining notes are on the crystal's structure and ground state.", "The gap of a halide in r²SCAN+rVV10 is typically 25 to 35% too narrow, by our tests."], "caution": "The crystal's structure or ground state is in some doubt; see the notes after the results.", "structure": {"cell": {"a": 25.688, "b": 7.802, "c": 12.539, "beta": 99.15}, "sites": [["Rb", "8f", 0.0494, 0.2198, 0.9264], ["Rb", "8f", 0.1554, 0.1833, 0.6451], ["Rb", "8f", 0.1608, 0.3204, 0.2991], ["Y", "4c", 0.25, 0.25, 0], ["Y", "4e", 0, 0.2969, 0.25], ["Cl", "8f", 0.0567, 0.271, 0.4409], ["Cl", "8f", 0.0607, 0.0616, 0.1802], ["Cl", "8f", 0.0608, 0.4503, 0.7031], ["Cl", "8f", 0.1724, 0.0412, 0.9199], ["Cl", "8f", 0.1737, 0.4583, 0.0324], ["Cl", "8f", 0.2497, 0.112, 0.1927]], "relaxed_in": "r²SCAN+rVV10", "starting_structure": "a calculated one from the Materials Project"}, "values": {"electron_mass_mₑ": 2.9, "electron_masses_by_direction_mₑ": {"along b": 1.4, "at 5° from c": 4.3, "at 5° from the normal to the bc plane": 10}, "electron_density_of_states_mass_mₑ": 2.5, "effective_density_of_conduction_states_at_300_K_per_cm3": 9.6e+19, "conduction_bottom_at": "Γ", "distance_to_the_next_conduction_band_eV": 0.0, "hole_mass_mₑ": 7.4, "hole_masses_by_direction_mₑ": {"along c": 3.2, "along b": 12, "normal to the bc plane": "over 50"}, "hole_density_of_states_mass_mₑ": 5.8, "effective_density_of_valence_states_at_300_K_per_cm3": 3.5e+20, "valence_top_at": "Γ", "distance_to_the_next_valence_band_eV": 0.0}, "ground_state": {"method": "r²SCAN+rVV10", "program": "dft", "energy_above_hull_meV_per_atom": 0, "magnetic_order": "none"}, "notes_on_the_results": {"notes": ["Holes, whose edge lies at Γ: 3.21 mₑ along c, 11.5 along b and 190 normal to the bc plane, with a harmonic mean of 7.42. Their density-of-states mass, with all bands and valleys, is 5.82 mₑ. At the edge's own wavevector, the next band lies 0.13 eV lower. Among the states within 0.1 eV of the edge, that vertical distance falls to zero.", "The remaining notes are on the crystal's structure and ground state.", "Learned potentials relaxed some other structures of this formula and put them higher, and DFT didn't calculate them, so one may still be lower."]}, "run_times": {"this_property": ["r²SCAN+rVV10 single point with band energies, 5 runs (40 atoms, 9 k-points): from 19 s (bands at 19 k-points) to 4.9 min (bands at 320 k-points) on 16 vCPUs (AMD EPYC), summing to 11 min.", "BoltzTraP2, band interpolation and Boltzmann transport (40 atoms, 29 bands, 198 irreducible k-points): 5 s on 4 vCPUs (AMD EPYC).", "Together these used 2.9 vCPU-hours."]}}